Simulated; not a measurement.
{"series": "Splitting the dimer of MCl5, in the gas", "what_changes": "the central atom, M", "about": "These values are gathered from the members' own records, and the series may have further members that aren't given here. A pair of members is compared in the methods that have both. The methods disagree on it if two put it in opposite orders, each by more than any stated margin, and it's otherwise too close to tell if one is within that margin. Signs are counted likewise. A percentage is null where the mean size is within the margin. Agreement between methods doesn't show that they're right.", "quantities": [{"quantity": "the reaction's enthalpy at 298 K, in kJ/mol", "methods_and_checks": ["Single points, in Gaussian bases, on PBE0-D3(BJ) structures, with shared vibrational and spin–orbit terms. CCSD(T) is in a triple-zeta basis, with MP2's correction to quadruple zeta. A member may never have been made. The check that follows covers only the members that are marked as within it. On 20 measured enthalpies of splitting dimers (halides of Li, Na, K, Al, Ga, In, Sn and Fe, and Al2Me6), ωB97M-V is off by a mean of 5 kJ/mol (3.1%), and passes the marks that were set beforehand."], "members": [{"member": "NbCl5", "note": "The dimer is bridged by 2 Cl.", "ωB97M-V": 55.2, "PBE0-D3(BJ)": 50.8, "r²SCAN-D4": 43.2, "ωB97M(2)": 68.3, "CCSD(T)": 62.2}, {"member": "TaCl5", "note": "The dimer is bridged by 2 Cl.", "ωB97M-V": 64.1, "PBE0-D3(BJ)": 58.1, "r²SCAN-D4": 49.3, "ωB97M(2)": 74.7, "CCSD(T)": 67.8}, {"member": "MoCl5", "note": "The dimer is bridged by 2 Cl. In ωB97M-V the broken-symmetry singlet (a mixture of spins, with ⟨S²⟩ = 1.01 in ωB97M-V) of [MoCl5]2 is only 0 kJ/mol higher, which is too little to be sure of its spin.", "ωB97M-V": 53.0, "PBE0-D3(BJ)": 57.4, "r²SCAN-D4": 51.9, "ωB97M(2)": 73.9, "CCSD(T)": 63.7}, {"member": "WCl5", "note": "The dimer is bridged by 2 Cl. In ωB97M-V the broken-symmetry singlet (a mixture of spins, with ⟨S²⟩ = 1.01 in ωB97M-V) of [WCl5]2 is only 1 kJ/mol higher, which is too little to be sure of its spin. WCl5 has a degenerate ground state, whose spin–orbit lowering (about 13 kJ/mol to first order) is treated only roughly, and may be missed in part or wholly. Every method shares that error.", "ωB97M-V": 71.5, "PBE0-D3(BJ)": 72.0, "r²SCAN-D4": 64.4, "ωB97M(2)": 87.2, "CCSD(T)": 77.2}], "agreement": {"margin": 4.0, "all methods": {"on_each_member's_sign": {"agree": 4, "disagree": 0}, "on_each_pair's_order": {"agree": 4, "disagree": 0, "too_close_to_tell": 2}}, "PBE0-D3(BJ) against ωB97M-V": {"on_each_member's_sign": {"agree": 4, "disagree": 0}, "on_each_pair's_order": {"agree": 4, "disagree": 0, "too_close_to_tell": 2}, "mean_difference": -1.38, "mean_absolute_difference_as_percent_of_the_mean_size": 6.3, "mean_absolute_difference_in_changes_between_members_as_percent_of_their_mean_size": 56.1}, "r²SCAN-D4 against ωB97M-V": {"on_each_member's_sign": {"agree": 4, "disagree": 0}, "on_each_pair's_order": {"agree": 4, "disagree": 0, "too_close_to_tell": 2}, "mean_difference": -8.75, "mean_absolute_difference_as_percent_of_the_mean_size": 14.4, "mean_absolute_difference_in_changes_between_members_as_percent_of_their_mean_size": 71.4}, "ωB97M(2) against ωB97M-V": {"on_each_member's_sign": {"agree": 4, "disagree": 0}, "on_each_pair's_order": {"agree": 4, "disagree": 0, "too_close_to_tell": 2}, "mean_difference": 15.1, "mean_absolute_difference_as_percent_of_the_mean_size": 24.7, "mean_absolute_difference_in_changes_between_members_as_percent_of_their_mean_size": 52.0}, "CCSD(T) against ωB97M-V": {"on_each_member's_sign": {"agree": 4, "disagree": 0}, "on_each_pair's_order": {"agree": 5, "disagree": 0, "too_close_to_tell": 1}, "mean_difference": 6.78, "mean_absolute_difference_as_percent_of_the_mean_size": 11.1, "mean_absolute_difference_in_changes_between_members_as_percent_of_their_mean_size": 34.6}}}]}